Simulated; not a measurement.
{"formula": "Cr2Co3Zn", "space_group": "P4/mmm", "property": "magnetic ground state among collinear orders", "method": {"name": "r²SCAN", "program": "dft", "known_error": "On metals of V to Ni other than oxides and halides in our tests, it told rightly whether a magnet has a net moment or is an antiferromagnet in 82 of 96, made strong magnets' net moments 14% too large on average, and gave moments to 13 of 22 that have no magnetic order. Its competing phases and elements may have used any of our builds. Put on one zero, their energies agreed within 0.13 meV per atom in nine of ten, but about one magnetic run in fifty ended in another state."}, "notes": ["The moments are spins alone, and a site's is that within a sphere whose radius is about 0.4 of its atom's shortest bond.", "A label such as Co1 counts that element's sites, in the structure's order.", "The polarisation is averaged over about 0.1 eV.", "Moments that are too large can reverse the polarisation's sign, as they do in iron.", "r²SCAN puts the magnetic metals Cr, Fe and Co too low in energy beside many of their compounds, so one that has been made can seem unstable, most of all where that element is among its competing phases.", "In our tests r²SCAN made most magnetic metals' net moments too large, a few by over half. A weak moment can be several times too large, and even a large one may not be real."], "caution": "Some of these results are doubtful; see the notes after them.", "values": {"magnetic_order": "ferromagnetic", "kind_of_order_is_decided_in_this_method": true, "net_moment_μB_per_formula_unit": 5.98, "magnetisation_T": 1.02, "site_moments_μB": {"Cr": 1.34, "Co1": 1.44, "Co2": 1.07, "Zn": -0.05}, "spin_polarisation_at_fermi_level_percent": 54, "list_of_orders": [{"order": "parallel spins", "energy_meV_per_magnetic_atom": 0}, {"order": "spins opposed in none of the Co2–Cr pairs at 2.39 Å, none of the Co1–Co2 pairs at 2.75 Å and all of the Co2–Co2 pairs at 3.10 Å", "energy_meV_per_magnetic_atom": 17.0}, {"order": "spins opposed in 1/4 of the Co2–Cr pairs at 2.39 Å, none of the Co1–Co2 pairs at 2.75 Å and none of the Co2–Co2 pairs at 3.10 Å (1.7 μB on Cr)", "energy_meV_per_magnetic_atom": 19.5}, {"order": "spins opposed in all of the Co2–Cr pairs at 2.39 Å, all of the Co1–Co2 pairs at 2.75 Å and all of the Co2–Co2 pairs at 3.10 Å (1.9 μB on Cr)", "energy_meV_per_magnetic_atom": 79}]}, "structure": {"cell": {"a": 2.822, "c": 8.589}, "sites": [["Cr", "2g", 0, 0, 0.1663], ["Co", "1c", 0.5, 0.5, 0], ["Co", "2h", 0.5, 0.5, 0.3196], ["Zn", "1b", 0, 0, 0.5]], "relaxed_in": "r²SCAN", "starting_structure": "a calculated one from the Alexandria database"}, "ground_state": {"method": "r²SCAN", "program": "dft", "energy_above_hull_meV_per_atom": 165}, "notes_on_the_results": {"notes": ["By their coarse meshes of k-points, the list's energies can be several meV off.", "This is the lowest state found from 33 collinear starts. The list's distances and energies, per Cr or Co atom, are from rougher runs with fewer k-points, on the structure relaxed from parallel spins. With the two compared states relaxed and with the full k-points, the best other state of short period lies 10.4 meV per Cr or Co atom higher. An order that turns over less often, as with two layers up and two down, or unevenly, as with one spin in four, lies closer to parallel spins, at +6.6 meV per Cr or Co atom with the full k-points, but isn't counted as the best other state. The list leaves out further states, from +53 up.", "The best other state, which lay at +17.0 meV per Cr or Co atom in the rougher runs, has relaxed into a structure that differs from the ground state's by a strain of up to 2.3% and shifts of up to 0.04 Å. A start with parallel spins that is relaxed from there reaches no clearly lower form."]}}